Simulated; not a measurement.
{"material": "amorphous SiO₂/largely crystalline HfO₂ with an oxide layer of 75% Be and 25% Ta", "family": "dipole layers between amorphous silica and largely crystalline hafnia", "design": {"dopant": "Be", "codopant": "Ta", "share": 25}, "added_cations_1e14_per_cm2": {"Be": 5.44, "Ta": 1.81}, "method": "Learned potentials made this structure. NEP89 quenched the two films, and PET-MAD relaxed them, and then, with every mass set to 25 u, melted the middle of the stack at 5000 K, held it at 3200 K for 4.5 ps, cooled it to 1400 K in 9 ps and then to 100 K, and relaxed it. r²SCAN at 500 eV (PAW, Γ point, dipole correction) then relaxed it for up to 12 steps, towards 0.12 eV/Å. Atoms tagged 0 stayed where the potentials put them, and those tagged 2 moved as one body. The undoped stacks' and crystalline oxides' values were calculated beforehand in the DFT code, with the same PAW files. A threshold shift is the vacuum step of a blank, which is the same stack with a layer of HfO₂, less this stack's.", "check_against_measurements": "This method missed its check: for six elements, differences between mean shifts were 0.32 V off, where 0.25 was allowed and predicting no change gives 0.44. That supports a large change's direction, and not its size. The other quantities are unchecked. No measured shift was compared for Be.", "limits": "There is no silicon channel, gate metal or fixed charge, and the layer was put at the interface by hand. The potentials have no explicit long-range electrostatics. PET-MAD's energies favour large dipoles more than r²SCAN's do, so it probably exaggerates differences between layers. The slab's free faces can set its gap. The melt's height is fixed by an assumed volume for each oxide, which the added thickness mostly repeats.", "note": "This is one small glass. Its step scatters from glass to glass by 0.6 to 1.2 V, depending on the layer, so only the mean of many is a prediction. A state's shares are as the DFT code divides it among the atoms, and another division would give other shares.", "zero_of_the_shifts": "The blank only adds HfO₂ to HfO₂, which should shift nothing, yet its vacuum step lies 0.26 ± 0.05 V from that of the stack with no layer, for an unknown cause. So the zero of these shifts is unsure by about that much, and those from the blank were mostly more negative than the measured ones.", "threshold_shift_of_all_cells_V": {"mean": 0.172, "standard_error": 0.075, "cells": 128, "mean_from_the_stack_with_no_layer": 0.437}, "r2SCAN": {"vacuum_step_hafnia_less_silica_eV": -2.929, "slab_gap_eV": 2.636, "highest_filled_state_shares": {"Si": 0.03, "O": 0.94, "Hf": 0.0, "Be": 0.02, "Ta": 0.0}, "lowest_empty_state_shares": {"Si": 0.01, "O": 0.35, "Hf": 0.24, "Be": 0.0, "Ta": 0.39}, "threshold_shift_V": 1.088, "largest_force_left_eV_per_angstrom": 0.102, "dopants": {"Be": {"effective_coordination_number": 3.33, "oxygen_bond_angstrom": 1.595, "share_of_its_oxygens_on_Si": 0.43, "share_of_its_oxygens_on_Hf": 0.67}, "Ta": {"effective_coordination_number": 5.43, "oxygen_bond_angstrom": 1.981, "share_of_its_oxygens_on_Si": 0.33, "share_of_its_oxygens_on_Hf": 0.67}}, "Si_O_Si_bridges": 41, "oxygens_on_one_Si": 15, "O_O_bonds": 0}, "structure_from_the_learned_potentials": {"cell_angstrom": [10.5, 10.5, 28.0], "elements": "Si O O O O Si Si O O O Si O Si O O Si Si O Si Si O O O O O O O Si O O Si O O O O O O O Si O Si Si O O Si O Si O O O O Si O O O O Si O O O Si O O Si O O Si O O Si Si Si O O O O Hf O O Hf Hf O O O O O Hf O O O O O Hf O O O Hf O O O O O O Hf O O Hf Hf Hf O O O O O Hf O O Hf Hf Hf O O Hf O O Hf O O O O Hf Hf O O Hf O Hf O Hf Hf O Hf Hf O Be O O O Ta Be O Be Be O Ta O O O Be Be O O O", "tags": "1111101001001000110101010100110100111100100110101001001000011110010110111121112112111211121211222122111121221212211111122222212121221122221222221111111111111111111", "positions_angstrom": [[3.763, 4.355, 18.104], [6.934, 6.834, 14.438], [2.957, 9.111, 10.135], [9.16, 8.805, 11.523], [0.126, 7.625, 18.748], [1.683, 9.349, 5.854], [9.16, 4.575, 11.659], [3.358, 4.165, 8.449], [4.925, 0.256, 5.611], [9.617, 6.181, 10.862], [9.61, 0.079, 6.038], [5.833, 0.377, 8.078], [3.418, 1.943, 11.489], [0.012, 7.313, 8.73], [5.95, 8.423, 5.282], [5.747, 9.278, 8.348], [8.408, 2.197, 9.969], [2.262, 3.004, 11.972], [7.364, 8.308, 6.126], [6.217, 1.601, 12.171], [2.105, 6.207, 7.697], [2.59, 5.549, 12.784], [8.967, 1.576, 5.86], [8.907, 4.944, 14.584], [4.511, 8.769, 7.402], [5.478, 8.658, 9.803], [7.072, 8.589, 7.709], [4.584, 9.181, 5.808], [9.265, 0.901, 10.451], [3.312, 0.401, 12.138], [1.116, 0.447, 8.159], [4.829, 2.472, 12.088], [8.209, 4.13, 6.55], [3.106, 8.949, 5.13], [1.09, 7.9, 11.263], [2.107, 7.922, 14.523], [7.038, 2.062, 10.858], [5.846, 0.01, 12.153], [8.014, 2.541, 6.782], [8.266, 6.064, 8.45], [10.097, 7.485, 11.748], [0.682, 6.831, 7.325], [0.907, 7.991, 6.247], [0.698, 10.271, 11.976], [4.477, 9.797, 12.658], [1.533, 2.036, 8.144], [9.573, 10.422, 11.711], [8.243, 2.182, 8.354], [1.72, 4.978, 10.258], [2.145, 10.183, 7.166], [6.48, 2.259, 6.374], [1.511, 9.418, 10.797], [10.131, 0.107, 7.595], [10.202, 5.732, 6.669], [4.466, 9.521, 14.26], [7.892, 6.78, 5.957], [8.597, 5.654, 6.901], [3.987, 2.076, 7.184], [8.492, 9.428, 5.718], [9.096, 3.661, 10.314], [1.764, 4.569, 11.832], [3.724, 6.556, 9.804], [7.865, 5.486, 12.236], [5.31, 1.259, 6.815], [0.48, 10.253, 5.16], [3.449, 1.929, 9.864], [3.064, 2.584, 8.382], [1.004, 10.344, 9.606], [4.302, 8.268, 12.038], [2.675, 5.5, 9.017], [4.107, 8.022, 10.403], [7.577, 5.505, 13.804], [7.785, 0.093, 19.193], [6.528, 4.302, 14.159], [1.977, 9.352, 21.056], [4.929, 4.759, 17.004], [7.314, 1.054, 17.364], [7.114, 7.902, 19.262], [8.976, 9.352, 21.054], [5.904, 6.586, 18.563], [1.716, 9.002, 18.413], [3.728, 9.026, 22.868], [3.318, 10.307, 19.177], [4.019, 6.425, 14.752], [10.009, 4.762, 18.149], [1.973, 1.379, 20.854], [1.598, 3.506, 15.689], [8.424, 0.896, 15.532], [7.513, 6.055, 17.103], [5.476, 4.1, 21.054], [7.574, 3.108, 16.279], [8.977, 4.104, 21.058], [0.635, 6.166, 17.332], [7.026, 5.108, 19.281], [3.726, 1.333, 22.808], [0.225, 6.585, 22.819], [3.728, 10.465, 21.338], [0.866, 5.353, 15.325], [7.227, 6.584, 22.814], [1.978, 4.104, 21.053], [9.31, 1.791, 17.929], [5.411, 0.83, 16.985], [0.503, 9.466, 16.863], [3.601, 0.986, 17.648], [0.229, 3.774, 22.868], [4.137, 2.855, 18.704], [5.476, 7.879, 22.444], [0.226, 10.467, 21.339], [4.79, 4.667, 15.029], [7.225, 3.774, 22.87], [2.268, 4.458, 17.428], [0.226, 9.027, 22.867], [8.974, 1.38, 20.858], [1.8, 1.76, 16.836], [3.86, 8.324, 15.691], [4.034, 5.51, 19.184], [0.054, 10.389, 14.64], [8.13, 4.136, 17.916], [8.858, 8.707, 18.983], [8.976, 7.88, 22.445], [8.978, 6.631, 20.86], [3.728, 6.584, 22.816], [5.476, 2.628, 22.444], [5.474, 1.379, 20.858], [0.226, 1.334, 22.811], [10.456, 0.898, 16.405], [7.225, 9.025, 22.869], [3.014, 9.768, 16.783], [5.474, 6.627, 20.861], [8.566, 8.817, 14.681], [8.976, 2.628, 22.444], [1.976, 7.881, 22.448], [9.678, 7.189, 16.26], [10.463, 10.302, 19.243], [0.227, 5.219, 21.345], [5.477, 9.35, 21.052], [3.727, 5.217, 21.343], [7.227, 1.332, 22.815], [0.186, 8.463, 14.93], [7.227, 5.216, 21.342], [1.975, 6.631, 20.863], [1.977, 2.628, 22.44], [7.228, 10.466, 21.341], [3.726, 3.774, 22.868], [10.338, 5.504, 14.035], [5.654, 7.803, 16.727], [10.208, 7.051, 13.362], [8.754, 0.49, 12.964], [7.676, 7.71, 16.022], [8.862, 10.349, 14.344], [3.366, 3.361, 14.884], [9.216, 0.986, 19.295], [9.366, 6.544, 9.296], [2.364, 7.362, 17.419], [8.278, 2.719, 14.428], [6.868, 2.587, 18.74], [0.21, 4.668, 12.484], [8.031, 9.264, 17.154], [2.758, 6.653, 13.794], [5.579, 2.591, 19.606], [6.75, 1.874, 13.693], [8.806, 3.244, 12.736], [10.338, 2.615, 15.179]]}, "structure_after_r2SCAN": {"cell_angstrom": [10.5, 10.5, 28.0], "elements": "Si O O O O Si Si O O O Si O Si O O Si Si O Si Si O O O O O O O Si O O Si O O O O O O O Si O Si Si O O Si O Si O O O O Si O O O O Si O O O Si O O Si O O Si O O Si Si Si O O O O Hf O O Hf Hf O O O O O Hf O O O O O Hf O O O Hf O O O O O O Hf O O Hf Hf Hf O O O O O Hf O O Hf Hf Hf O O Hf O O Hf O O O O Hf Hf O O Hf O Hf O Hf Hf O Hf Hf O Be O O O Ta Be O Be Be O Ta O O O Be Be O O O", "tags": "1111101001001000110101010100110100111100100110101001001000011110010110111121112112111211121211222122111121221212211111122222212121221122221222221111111111111111111", "positions_angstrom": [[3.696, 4.458, 17.785], [6.949, 6.981, 14.185], [2.942, 9.085, 10.088], [9.148, 8.798, 11.366], [0.076, 7.75, 18.597], [1.683, 9.349, 5.854], [9.162, 4.59, 11.578], [3.358, 4.165, 8.449], [4.925, 0.256, 5.611], [9.629, 6.168, 10.815], [9.61, 0.079, 6.038], [5.833, 0.377, 8.078], [3.381, 1.929, 11.445], [0.012, 7.313, 8.73], [5.95, 8.423, 5.282], [5.747, 9.278, 8.348], [8.418, 2.221, 9.945], [2.198, 2.961, 11.909], [7.364, 8.308, 6.126], [6.187, 1.653, 12.1], [2.105, 6.207, 7.697], [2.716, 5.403, 12.841], [8.967, 1.576, 5.86], [8.749, 4.981, 14.437], [4.511, 8.769, 7.402], [5.482, 8.661, 9.804], [7.072, 8.589, 7.709], [4.584, 9.181, 5.808], [9.271, 0.916, 10.385], [3.264, 0.395, 12.078], [1.116, 0.447, 8.159], [4.771, 2.509, 12.066], [8.209, 4.13, 6.55], [3.106, 8.949, 5.13], [1.104, 7.875, 11.245], [2.044, 7.997, 14.334], [7.027, 2.131, 10.812], [5.806, 0.064, 12.049], [8.014, 2.541, 6.782], [8.266, 6.064, 8.45], [10.08, 7.494, 11.666], [0.682, 6.831, 7.325], [0.907, 7.991, 6.247], [0.658, 10.209, 11.972], [4.461, 9.83, 12.576], [1.533, 2.036, 8.144], [9.546, 10.408, 11.619], [8.243, 2.182, 8.354], [1.733, 5.011, 10.282], [2.145, 10.183, 7.166], [6.48, 2.259, 6.374], [1.507, 9.401, 10.772], [10.131, 0.107, 7.595], [10.202, 5.732, 6.669], [4.461, 9.609, 14.179], [7.892, 6.78, 5.957], [8.597, 5.654, 6.901], [3.987, 2.076, 7.184], [8.492, 9.428, 5.718], [9.152, 3.666, 10.248], [1.758, 4.532, 11.826], [3.74, 6.54, 9.8], [7.803, 5.442, 12.072], [5.31, 1.259, 6.815], [0.48, 10.253, 5.16], [3.471, 1.909, 9.836], [3.064, 2.584, 8.382], [1.018, 10.383, 9.625], [4.27, 8.282, 12.007], [2.675, 5.5, 9.017], [4.106, 8.016, 10.368], [7.427, 5.555, 13.621], [7.666, 0.232, 18.961], [6.263, 4.472, 13.929], [1.881, 9.525, 20.796], [4.68, 4.717, 16.516], [7.16, 1.171, 17.14], [7.05, 8.03, 19.046], [8.879, 9.525, 20.795], [5.865, 6.72, 18.302], [1.691, 9.065, 18.232], [3.631, 9.199, 22.609], [3.286, 10.431, 18.964], [3.982, 6.56, 14.603], [9.923, 4.898, 18.008], [1.876, 1.553, 20.595], [1.405, 3.535, 15.646], [8.338, 0.958, 15.406], [7.43, 6.139, 16.871], [5.38, 4.274, 20.795], [7.451, 3.223, 16.075], [8.881, 4.277, 20.798], [0.567, 6.26, 17.182], [6.966, 5.233, 19.041], [3.629, 1.506, 22.549], [0.129, 6.758, 22.56], [3.631, 10.638, 21.078], [0.745, 5.414, 15.216], [7.13, 6.757, 22.554], [1.881, 4.277, 20.793], [9.132, 2.021, 17.759], [5.285, 0.939, 16.743], [0.432, 9.473, 16.705], [3.48, 1.1, 17.421], [0.132, 3.947, 22.608], [4.035, 2.97, 18.464], [5.38, 8.053, 22.185], [0.129, 10.64, 21.079], [4.408, 4.656, 14.506], [7.128, 3.948, 22.61], [2.124, 4.556, 17.316], [0.129, 9.201, 22.608], [8.878, 1.554, 20.598], [1.612, 1.81, 16.803], [3.8, 8.395, 15.552], [4.039, 5.616, 18.856], [-0.003, 10.53, 14.57], [8.058, 4.186, 17.726], [8.786, 8.834, 18.736], [8.879, 8.054, 22.186], [8.881, 6.805, 20.601], [3.631, 6.757, 22.557], [5.379, 2.802, 22.184], [5.377, 1.552, 20.598], [0.129, 1.507, 22.551], [10.329, 0.904, 16.387], [7.128, 9.198, 22.609], [2.916, 9.863, 16.602], [5.378, 6.8, 20.601], [8.565, 8.909, 14.504], [8.88, 2.802, 22.184], [1.879, 8.054, 22.189], [9.608, 7.278, 16.096], [10.33, 10.512, 18.944], [0.13, 5.392, 21.086], [5.381, 9.524, 20.793], [3.631, 5.391, 21.084], [7.13, 1.506, 22.556], [0.139, 8.588, 14.761], [7.13, 5.389, 21.083], [1.878, 6.805, 20.604], [1.88, 2.802, 22.181], [7.131, 10.64, 21.082], [3.63, 3.948, 22.609], [10.228, 5.569, 13.956], [5.616, 7.932, 16.536], [10.132, 7.078, 13.273], [8.694, 0.49, 12.835], [7.629, 7.783, 15.802], [8.825, 10.438, 14.231], [3.069, 3.226, 14.758], [9.055, 1.156, 19.067], [9.365, 6.546, 9.27], [2.334, 7.449, 17.26], [8.276, 2.776, 14.325], [6.728, 2.714, 18.515], [0.224, 4.708, 12.465], [7.974, 9.376, 16.942], [2.744, 6.758, 13.647], [5.435, 2.718, 19.34], [6.721, 1.956, 13.604], [8.838, 3.26, 12.639], [10.189, 2.658, 15.122]]}, "run_times": ["melt and quench of 2 cells with the learned potential PET-MAD, 64 runs (163 atoms): 3,108 to 7,064 s each on 4 vCPUs (AMD EPYC).", "r²SCAN relaxation, 128 runs (163 atoms): 104 to 1,560 s each on 16 vCPUs (AMD EPYC, Intel Xeon).", "HSE06 single point, 4 runs (163 atoms): 369 to 661 s each on 16 vCPUs (AMD EPYC, Intel Xeon)."]}